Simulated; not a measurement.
{"formula": "La3AlTiS7", "space_group": "P6_3", "property": "magnetocrystalline anisotropy and orbital moments", "method": {"name": "r²SCAN with spin–orbit coupling, by second variation with a local stand-in for r²SCAN's exchange–correlation kernel in the spins' response", "program": "dft", "known_error": "Our tests hardly cover such a crystal, and so don't give its error."}, "notes": ["These values belong to the calculated collinear order, which may well not be the real one, and another order would have others.", "Orbital moments are means over a site's atoms, within atomic spheres, in second variation, and positive where parallel to the atom's spin.", "The finest k-mesh has 360 points, with 295 empty bands and a smearing of 0.05 eV.", "The anisotropy is for 0 K, and includes the dipolar energy. We haven't tested the orbital moments against measurements.", "The remaining notes are on the crystal's structure and ground state.", "r²SCAN can choose the wrong magnetic order, or give one to a crystal that really has none."], "caution": "Some of these results are doubtful; see the notes after them.", "structure": {"cell": {"a": 10.115, "c": 6.29}, "sites": [["La", "6c", 0.1485, 0.3773, 0], ["Al", "2b", "1/3", "2/3", 0.424], ["Ti", "2a", 0, 0, 0.324], ["S", "2b", "1/3", "2/3", 0.7794], ["S", "6c", 0.0921, 0.2276, 0.5766], ["S", "6c", 0.0994, 0.5765, 0.2812]], "relaxed_in": "r²SCAN", "starting_structure": "a calculated one from the Materials Project"}, "values": {"anisotropy_constant_MJ_per_m3": 0.068, "anisotropy_energy_meV_per_magnetic_atom": 0.12, "easy_axis": "c", "hard_axis": "[3 −2 0]", "direction_is_clear_of_the_known_error": null, "spin_magnetisation_T": 0.08, "orbital_moments_μB": {"spins along c": {"La": -0.005, "Ti": -0.034}, "spins along [0.87 1 0]": {"La": -0.005, "Ti": -0.022}}}, "ground_state": {"method": "r²SCAN", "program": "dft", "energy_above_hull_meV_per_atom": 0, "magnetic_order": "ferromagnetic", "kind_of_order_is_decided_in_this_method": false}, "notes_on_the_results": {"notes": ["These values may be far off, even in sign, since it is an insulator whose Ti has 0 of one spin's d orbitals, and none of the other's, over 80% full.", "Spin–orbit coupling is added to the collinear state by second variation. In r²SCAN the spin moments within atomic spheres are La 0.05, Ti 1.22 μB. Without spin–orbit coupling, and on a rough k-mesh, the gap is about 0.3 eV.", "The easiest direction comes out as c. Spins along [0.87 1 0] cost 0.117 meV per magnetic atom more, and along [3 −2 0], the hardest, 0.149. The barrier between the first two is K = 0.068 MJ/m³, to within about 0.025 from the k-points and their smearing. In our tests on insulators semilocal functionals have missed by as much as this K, so which direction is easiest is in some doubt. The order has less symmetry than the crystal, and these directions are for one of its domains.", "In meV per magnetic atom, the energy along [0.87 1 0] less that along c is made of +0.107 from spin–orbit coupling in second variation and +0.010 from the dipolar fields of every atom's moment, an anion's too (without a sample's shape). Half the change in each element's spin–orbit energy is La +0.024, Al +0.000, Ti +0.067, S +0.017. That splits what two elements cause together equally between them, and would add up to the first part if second order were exact.", "The anisotropy field 2|K|/M would be 2.03 T and the hardness 3.48, but no field, magnetic hardness or energy product is given as a value where μ₀M is under 0.2 T.", "The DFT code's own check of how the spins respond is poor here, so second variation may be far off a self-consistent result.", "The remaining notes are on the crystal's structure and ground state.", "The crystal's relaxation moved far from the starting structure.", "The magnetic order is undecided, since the lowest states are too close to rank with confidence.", "A distortion to a lower symmetry strains the crystal by up to 0.5% and shifts atoms by up to 0.05 Å, which is averaged out in the structure that is given.", "Calculated moments can open a gap as narrow as this crystal's in one that is really a metal, as r²SCAN's do in TaSe₂, though a real gap may also be wider."]}, "run_times": {"this_property": ["r²SCAN single point with force-theorem magnetic anisotropy, 2 runs (24 atoms, 45 k-points, spin-polarised): 3.4 min and 14 min (360-point k-mesh for the non-self-consistent bands) on 16 vCPUs.", "pymatgen, Ewald sums of magnetic dipoles: 1 s on 4 vCPUs (AMD EPYC).", "Together these used 4.8 vCPU-hours."]}}